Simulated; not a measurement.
{"formula": "Ni2.25Fe0.75Ge", "space_group": "Pm-3m", "property": "random alloy", "of": {"alloy": "(Ni1-xFex)3Ge", "x": 0.25}, "method": {"name": "r²SCAN on a special quasirandom cell of 64 atoms, at 0 K and without the entropy of mixing", "program": "The DFT code, and icet 4.0 for the arrangement", "known_error": "We have no test on such alloys, and in our tests on eight alloys of two metals, the mixing energy missed the measured or fitted one by 17 meV per atom on average, and by 48 in Cu–Au."}, "notes": ["Those differ slightly, which adds to the error of any difference between the runs, and can by itself fail a check.", "In our tests on metals, r²SCAN made strong magnets' moments 14% too large on average, and gave moments to many that have no magnetic order, which can also shift a mixing energy.", "The distances are means over each shared site's 12 nearest atoms.", "r²SCAN puts the magnetic metals Cr, Fe and Co too low in energy beside many of their compounds, so one that has been made can seem unstable, most of all where that element is among its competing phases. In our tests, the formation energies of CoSb, Co₂P, Zr₂Co, HfCo₂, FeGe, FeSi and Cr₃Si lay about 0.1 to 0.2 eV per atom above measured ones, but those of Pt's alloys with Cr or Fe (CrPt₃, FePt, FePt₃ and Fe₃Pt) lay about as far below."], "values": {"mixing_energy_meV_per_atom": 41.6, "interaction_parameter_eV_per_shared_site": 0.296, "formation_energy_eV_per_atom": -0.161, "net_spin_moment_μB_per_atom": 0.49, "mean_sizes_of_spin_moments_in_atomic_spheres_μB": {"Ni": 0.13, "Fe": 2.71, "Ge": 0.05}, "density_g_per_cm3": 9.0, "volume_Å3_per_atom": 11.38, "volume_above_vegards_law_percent": 0.4, "mean_nearest_neighbour_distances_Å": {"Ni–Ni": 2.53, "Ni–Fe": 2.53, "Ni–Ge": 2.51, "Fe–Fe": 2.5, "Fe–Ge": 2.56}}, "structure": {"cell": {"a": 3.57}, "sites": [[{"Ni": 0.75, "Fe": 0.25}, "3c", 0, 0.5, 0.5], ["Ge", "1a", 0, 0, 0]], "relaxed_in": "r²SCAN", "starting_structure": "one between the relaxed Ni3Ge and Fe3Ge, both begun in the structure of Ni3Ge, which is a calculated one from the Materials Project"}, "ground_state": {"method": "r²SCAN", "program": "dft", "energy_above_hull_meV_per_atom": 52}, "notes_on_the_results": {"notes": ["Among measured and predicted phases the hull is of Ni5Ge3 (C2/c), Ni3Ge (Pm-3m) and Fe8Ni (I4/mmm), and lies 10 meV per atom below the end members in this structure, from which the mixing energy is taken.", "The mixing energy takes the end members on the cell's own k-points, and would be 41.5 meV per atom with them on their usual meshes. In our tests on small cells of metals, the k-points left errors of up to 4 meV per atom in the mixing energy.", "The cell's spins were started in the ferromagnetic order that was found for Fe3Ge. No other start was tried, so a lower state may exist, and a real alloy's spins may be disordered. The mixing energy is taken from each end member's own lowest state, which for Ni3Ge has no moments.", "Of its spins, 2 of the 8 on Ni ended against the net moment, and none had turned over.", "The structure is the supercell's average, in Ni3Ge's symmetry, and the atoms lie up to 0.13 Å from its sites. A learned potential took the relaxation's first steps, and DFT finished it.", "The formation energy is relative to ferromagnetic fcc Ni, ferromagnetic bcc Fe and diamond Ge."]}, "run_times": {"this_property": ["r²SCAN single point, 24 runs: from 3 s (4 atoms, 256 k-points, spin-polarised) to 27 s (8 atoms, 968 k-points, spin-polarised) on 4 vCPUs, summing to 3.6 min.", "r²SCAN single point, 2 runs (16 atoms, spin-polarised): 8 s (256 k-points, light settings) and 12 s (500 k-points) on 16 vCPUs (AMD EPYC).", "r²SCAN single point (64 atoms, 5×5×5 k-mesh, spin-polarised): 7.4 min on 32 vCPUs (AMD EPYC).", "r²SCAN relaxation, 2 runs (4 atoms, 864 k-points, spin-polarised): 10 s (6 steps) and 27 s (5 steps) on 4 vCPUs (AMD EPYC).", "r²SCAN relaxation, 5 runs (spin-polarised): from 8 s (4 atoms, 4,394 k-points, 4 steps) to 13 s (16 atoms, 196 k-points, 6 steps) on 16 vCPUs (AMD EPYC), summing to 52 s.", "r²SCAN single point with band energies, 2 runs (4 atoms, bands at 176 k-points): 5 s (11×11×11 k-mesh) and 20 s (4,394 k-points, spin-polarised) on 4 vCPUs (AMD EPYC).", "The learned potential PET-OMat, first guess at the structure, which DFT may not use (4 atoms): 7 s on 4 vCPUs (Intel Xeon).", "The learned potential PET-OMat, relaxations of the shaken end members, with the choice of their supercell (64 atoms): 15 s on 4 vCPUs (Intel Xeon).", "icet and the learned potential PET-OMat, search for a special quasirandom structure, and its relaxation to start DFT from (64 atoms): 18 s on 4 vCPUs (Intel Xeon).", "r²SCAN relaxation (64 atoms, 60 k-points, spin-polarised, 7 steps): 4.3 h on 16 vCPUs (AMD EPYC).", "Together these used 73 vCPU-hours.", "Its runs, timed or not, include those on its pure end members."]}}